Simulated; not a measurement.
{"formula": "K2HfGe2O7", "space_group": "C2/c", "property": "spin–orbit splittings at the band edges", "method": {"name": "r²SCAN with spin–orbit coupling", "program": "dft", "known_error": "In our tests on 11 semiconductors with no atom heavier than tellurium, r²SCAN's split-off energies were typically 5% under the measured ones (in Carrier and Wei, arXiv:cond-mat/0403409), while its gaps are usually too narrow, and its spin splittings have had only one test against measurement (Sakano et al., arXiv:1205.3005)."}, "notes": ["The bands, and so the gap, were made self-consistent with spin–orbit coupling, with no atom moved.", "The crystal has an inversion, which with time reversal keeps every level twofold, so no band's spins are split.", "Coordinates of k are in the reciprocal axes of the conventional cell.", "The remaining notes are on the crystal's structure and ground state.", "The gap in r²SCAN is typically 20 to 30% too narrow, by our tests."], "values": {"r²SCAN_gap_without_the_coupling_eV": 4.75, "r²SCAN_gap_with_the_coupling_eV": 4.75, "valence_top_at": "near k = (0.02, 0.15, 0)", "conduction_bottom_at": "Γ", "valence_spin_splitting_meV": 0, "valence_spin_splitting_coefficient_α_eV_Å": 0, "conduction_spin_splitting_meV": 0, "conduction_spin_splitting_coefficient_α_eV_Å": 0}, "structure": {"cell": {"a": 9.946, "b": 5.542, "c": 12.942, "beta": 105.25}, "sites": [["K", "8f", 0.1506, 0.2083, 0.68], ["Hf", "4c", 0.25, 0.25, 0], ["Ge", "8f", 0.0363, 0.2812, 0.3787], ["O", "4e", 0, 0.1408, 0.25], ["O", "8f", 0.1221, 0.4471, 0.8725], ["O", "8f", 0.1277, 0.3404, 0.1019], ["O", "8f", 0.1322, 0.0588, 0.459]], "relaxed_in": "r²SCAN", "starting_structure": "a guess, made by putting other elements into another crystal's structure, and relaxing or resizing it with learned potentials"}, "ground_state": {"method": "r²SCAN", "program": "dft", "energy_above_hull_meV_per_atom": 0, "magnetic_order": "none"}, "notes_on_the_results": {"notes": ["Without the coupling, neither edge is a threefold level that lies clear of the other bands, so no split-off energy is given."]}, "run_times": {"this_property": ["r²SCAN+SOC single point with band energies (24 atoms, 32 k-points, with a search for the band edges over many further k-points): 45 s on 16 vCPUs (Intel Xeon)."]}}